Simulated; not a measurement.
{"formula": "Ca2SiO3(OH)2", "space_group": "Pbca", "property": "orbital make-up of the electronic states", "method": {"name": "r²SCAN, with Löwdin's projections of the states", "program": "our DFT code", "known_error": "In our tests on 61 crystals, our DFT code and VASP agreed within 0.05 eV on a centre and 1 point on a share nine times in ten, but another choice of orbitals often changes a share by 10 to 60% of itself, and typically moves a centre by 0.1 eV, or by 0.3 for an early metal's d and 0.7 for a metal's p."}, "notes": ["Our DFT code projects the states on free atoms' orbitals, made orthogonal by Löwdin's method, and our own script averages over energy, so counts and shares are approximate.", "A shell's centre is the mean energy of the middle 80% of its filled states, over all its element's atoms, and its marks are the means around their 10% and 90% points. Its count includes its share of the bonds, so a formally empty shell has one too.", "What a shell has below the lowest energy that is counted, as in the 2s bands of N, O and F, is left out, so its count can be short.", "Energies are from the valence-band top, and states are counted down to −12 eV. A shell may have gaps between its marks, so its centre is a mean and needn't be a level. Weight in a distant band can pull a mark far out, and the centre too.", "The shares of the highest filled and the lowest empty state are means over any states that are degenerate with them. Those within 0.3 eV can differ, since a flatter band nearby can outweigh that state.", "The empty d shell of Ca is projected on for the shares, and not for the counts.", "The d shell of Ca is wide enough to take in part of the neighbours' states, so its weight in the filled states can be too high.", "The remaining notes are on the crystal's structure and ground state.", "The gap in r²SCAN is typically 20 to 30% too narrow, by our tests."], "caution": "Some of these results are doubtful; see the notes after them.", "structure": {"cell": {"a": 9.169, "b": 10.652, "c": 9.439}, "sites": [["Ca", "8c", 0.0054, 0.1117, 0.1546], ["Ca", "8c", 0.1695, 0.0688, 0.5164], ["H", "8c", 0.0587, 0.6204, 0.7614], ["H", "8c", 0.1002, 0.6766, 0.0688], ["Si", "8c", 0.2133, 0.1594, 0.8317], ["O", "8c", 0.0476, 0.6046, 0.1051], ["O", "8c", 0.0992, 0.1909, 0.7054], ["O", "8c", 0.1382, 0.0645, 0.9453], ["O", "8c", 0.1529, 0.5726, 0.7521], ["O", "8c", 0.2066, 0.7207, 0.4]], "relaxed_in": "r²SCAN", "starting_structure": "a measured one from the Crystallography Open Database"}, "values": {"filled_shells": {"H 1s": {"electrons_per_atom": 0.3, "centre_eV": -5.37, "lower_mark_eV": -6.9, "upper_mark_eV": -3.6}, "Si 3p": {"electrons_per_atom": 0.9, "centre_eV": -3.33, "lower_mark_eV": -5.7, "upper_mark_eV": -1.7}, "O 2p": {"electrons_per_atom": 5.2, "centre_eV": -1.93, "lower_mark_eV": -5.0, "upper_mark_eV": -0.3}}, "shares_within_0.3_eV_of_the_valence_band_top_percent": {"O 2p": 95, "Ca 3d": 3, "the rest": 2}, "shares_within_0.3_eV_of_the_conduction_band_bottom_percent": {"H 1s": 7, "Ca 3d": 5, "O 2p": 3, "Si 3p": 1, "the rest": 84}, "shares_of_the_highest_filled_state_percent": {"O 2p": 97, "Ca 3d": 1, "the rest": 1}, "shares_of_the_lowest_empty_state_percent": {"H 1s": 7, "Ca 3d": 4, "O 2p": 1, "the rest": 87}}, "ground_state": {"method": "r²SCAN", "program": "our DFT code", "energy_above_hull_meV_per_atom": 0, "magnetic_order": "none"}, "notes_on_the_results": {"notes": ["The rest of the states lies in shells that aren't named, such as most elements' outer s, or in no orbital, as between the atoms. At the conduction-band bottom it is so large that the named shells are a poor description. Most metals' empty p shells aren't projected on, so their neighbours' counts and shares take in part of that weight."]}, "run_times": {"this_property": ["Our DFT code, r²SCAN single point with density of states, 2 runs (80 atoms, 3×3×3 k-mesh, 6×6×6 k-mesh for the density of states): 3.7 to 4.0 min each on 16 vCPUs (AMD EPYC).", "Of these, the runs added for the analysis of the shells (methods run: r²SCAN) used 59 vCPU-minutes.", "Of these, the runs added for the analysis of the band edges (methods run: r²SCAN) used 64 vCPU-minutes.", "A calculation may also rest on runs that weren't added for it."]}}